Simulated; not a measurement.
{"title": "A matched pair for the selective deposition of HfO₂: HfI₄, with Si(nPr)(OMe)₃ as the inhibitor, on W(110) and on Si₃N₄", "precursor": "HfI₄ [hafnium tetraiodide]", "inhibitor": "Si(nPr)(OMe)₃ [trimethoxy(propyl)silane]", "co-reactant": "H₂O [water]", "series": ["Selective deposition: each precursor, after Si(nPr)(OMe)₃ [trimethoxy(propyl)silane], on two surfaces. The first is bare W(110), and the second is amorphous Si₃N₄ with 4.3 NH₂ and 4.3 NH per nm²", "Selective deposition: HfI₄ [hafnium tetraiodide], after each inhibitor, on two surfaces. The first is bare W(110), and the second is amorphous Si₃N₄ with 4.3 NH₂ and 4.3 NH per nm²"], "method": "Plane-wave PAW DFT, on periodic slabs. Learned potentials quenched any glass and proposed the poses and paths, and r²SCAN+rVV10 refined the lowest, so it gives the structures, bond lengths and charges. The other functionals' energies are single points on those structures, with hybrids only where the slab has a gap. A lower pose or path may exist, and only a few sorts of first reaction were searched. On a layer those were up to three sorts at what is left of the surface, and one attack on the inhibitor.", "known_errors": "Such calculations failed our test of whether they predict a measured selectivity. A kinetic rule, which we fixed beforehand, turned their energies into a call of growth on one surface, on the other, or with no selectivity. It was right for 22 of 50 published cases (44%), where always saying “no selectivity” is right for 25. Of the 25 selective cases it got 6 and had 3 backwards, and it called 9 of the other 25 selective. Where all the functionals agreed it was right for 19 of 38. On 24 further cases it got 11, as does that same guess. This tests the slabs, the energies and that rule together, and says nothing of any one energy's accuracy. The simpler comparisons of rates that are given here weren't tested themselves, and neither they nor the methods' agreement should be read as a forecast of whether or where a film grows. Each surface is one small, ideal patch, which is taken to stay as it is. A rate is that of the most reactive site that was found, however scarce, so a face with few such sites can seem as reactive as one with many. Steps, grain boundaries, dirt, later reactions, the precursor's decomposition in the gas and the growth of nuclei are left out, so a ratio of first steps' rates isn't a film's selectivity. This method's transition states missed our check against measurements: r²SCAN+rVV10 put 18 of 19, mostly of small molecules on silicon and metals, lower against the gas than experiments do, and was off by 0.38 eV on average (76% of their mean size, or 3.7 decades in a rate at 250 °C), and rev-vdW-DF2 by 0.30 eV (59%). A second check judged r²SCAN+rVV10's mean errors by pass marks that we fixed beforehand. Its measurements are mostly of small molecules, and its desorptions mostly of weakly bound ones, near 200 K. The 55 free-energy barriers to desorption from metals were 22% off, mostly too high, which passes, but is no better than guessing one value for all (rev-vdW-DF2 was 30% off, mostly too low, and misses). Without Au and Ag r²SCAN+rVV10's error is 32%, which would miss. The 31 on bare oxides and graphite were 18% off, which passes (rev-vdW-DF2 was 29% off, and misses). The 20 prefactors of desorption were 1.5 decades off, mostly too high, which only just passes, but is no better than guessing one value for all. The 16 free-energy barriers to a first reaction on metals were 26% off, mostly too low, which misses (rev-vdW-DF2 was 26% off, mostly too low, and misses). The 14 free-energy barriers to a layer's decomposition on metals were 51% off, mostly too high, which misses, and is no better than guessing one value for all (rev-vdW-DF2 was 50% off, and misses). The worst was four times too high, in a perfect layer that left its fragments no free site, and 3 more layers gave no value. The 10 chances that a precursor reacts at a collision were 4.2 decades off, too high in 8, which misses, and is no better than guessing one value for all (rev-vdW-DF2 was 4.0 decades off, too high in 8, and misses). About half of those references are our estimates from the dose that saturates a face, whereas the calculation is for its best site. The 12 chances that H₂ or CH₄ reacts at a collision with a metal were 1.6 decades off, too high in 12, which passes (rev-vdW-DF2 was 1.0 decades off, too high in 10, and passes). The 43 full layers' densities were 27% off, which misses. On metals the outcome was right for 42 of 43 molecules that react on heating, and 18 of 27 that leave whole, which misses. Another 5 of its slowest cases hadn't ended. No rate was checked for a precursor of Mo, Ru or Hf, on a native oxide, or for any precursor on a layer. The Si₃N₄ slab isn't in its lowest form. The values here count from the slab as it was prepared, unless they say otherwise.", "definitions": "Energies are electronic ones, in eV, with no zero-point term. A binding energy, a top and a reaction energy count from the surface and the molecule apart, and are negative where they lie lower. A reaction's top is its highest saddle, or what stands in for one, and its products may lie higher still. Its barrier is that top above the whole molecule's bound state, as it's given. No barrier was searched between that state and the gas or a path's start, so the desorption barrier is taken as the binding's size. A reaction's values are those of the site where its path was followed, and its product may lie lower at another. A table of the fastest reaction's rates takes each method's own fastest at each temperature. But on a layer each reaction's way in from the gas was followed too, and gives the top where it's the harder step. A layer's loss counts from the intact layer, with any co-reactant apart. It's that of one of the better-held molecules, so a weaker one may go sooner, and the last ones later. A method that has no value for it is given r²SCAN+rVV10's in the fates. Those and the uptakes are a freshly dosed layer's, before any co-reactant. A star marks what is bound to the surface, and ·H a molecule or ligand that has taken up a hydrogen.", "rates": {"about": "Rates are by transition-state theory, from each named method's energies on r²SCAN+rVV10's structures, with a value for each temperature. The spread is the range of the methods' logarithms. rev-vdW-DF2 and optB88-vdW are close kin, so their agreement shows little. Gases are ideal, with their translation, rigid rotation, symmetry number and spin. Calculated vibrations are r²SCAN+rVV10's harmonic ones, of the whole molecule and of the surface's light atoms that it engages. A small imaginary one counts as real, and any under 50 cm⁻¹ is raised to that. Vibrations from the clean face are r²SCAN+rVV10's harmonic ones for the same sort of state without the inhibitor, so they leave out any entropy that crowding takes. Estimated vibrations come from a rule of ours, which turns a gas's rigid motions into soft vibrations and is fitted to calculated ones, so their prefactors are only typical ones. On 919 calculated states, most of them outside that fit, it misses the free energy's thermal part by 12% on average (about 13-fold in a rate at 280 °C), and by far more with bulky ligands, so it's shifted to match a like calculated state where there is one. Every site is taken to cover 0.2 nm², to match the calculated one, to ignore its neighbours and to trap each molecule that strikes it while it's empty. Desorption follows from that by detailed balance. “At once” marks a constant over kT/h, about 10¹³ s⁻¹, where this theory fails and no spread is given. A reaction's rate is how fast an unreacted site is converted for good, if that were its only reaction. A product can fall back until its by-product leaves, or until a further step uses it up, which is assumed to take a second. Only the time that a site spends unreacted is counted, so a rate can exceed that step's. A layer's group that leaves as a molecule counts as lost only once it's in the gas. An H atom that splits off an arriving molecule on a metal is assumed not to return. The rate includes the wait for a molecule, so it can't exceed the collisions, and methods that all reach that limit may still differ on the barrier. Tunnelling, other conformers and a weakly bound molecule's free gliding are left out, so the spread isn't the whole error. These are single steps on an ideal face, and not rates of growth.", "celsius": [150, 250, 350], "pressures_Pa": {"precursor": 10, "inhibitor": 100, "co-reactant": 100}}, "surfaces": {"W(110)": {"is": "bare W(110)", "work_function_eV": {"r²SCAN+rVV10": 4.99}}, "Si₃N₄": {"is": "amorphous Si₃N₄ with 4.3 NH₂ and 4.3 NH per nm²", "note": "This is one patch of 1.2 nm² of one glass, whose sites differ from each other and from other patches'. Its top has tetrahedra that share an edge, which may be unusually reactive.", "slab's_band_edges_from_the_vacuum_eV": {"r²SCAN+rVV10": {"highest_filled": -4.53, "lowest_empty": -0.76}, "HSE06-D3(BJ)": {"highest_filled": -5.15, "lowest_empty": -0.75}}}}, "precursor_on_the_clean_surfaces": {"W(110)": {"cell": "1.13 nm², 64 atoms before the gas, 3×3 k-points and 510 eV", "whole_molecule": {"held_by": "4 bonds between its Hf and the face's W and 8 bonds between its I and the face's W", "shortest_distances_Å": {"its Hf to the face's W": 2.75, "its I to the face's W": 2.88}, "its_most_stretched_bond": "Hf–I, by 20%", "bader_charge_of_the_bound_molecule_e": -0.61, "binding_energy_eV": {"r²SCAN+rVV10": -5.53, "rev-vdW-DF2": -4.93, "optB88-vdW": -4.64, "spread": "0.89 eV (16%)"}, "vibrations": "calculated", "desorption": {"log10_prefactor_per_second_at_250_C": 18.0, "log10_rate_constant_per_second": {"r²SCAN+rVV10": [-46.6, -34.3, -25.9], "rev-vdW-DF2": [-39.4, -28.4, -21.0], "optB88-vdW": [-36.0, -25.7, -18.7], "spread": [10.6, 8.6, 7.2]}}}, "fastest_reaction_by_r²SCAN+rVV10_at_250_C": {"equation": "HfI₄ → HfI₃* + I*", "doubts": ["Some of these results are doubtful; see the notes after them."], "sort": "scission of its Hf–I bond", "lengths_at_its_top_Å": {"Hf–I, parting": 4.06}, "bader_charge_of_the_gas's_atoms_at_its_end_e": -0.66, "reaction_energy_eV": {"r²SCAN+rVV10": -5.5, "rev-vdW-DF2": -4.94, "optB88-vdW": -4.68, "spread": "0.82 eV (15%)"}, "vibrations": "calculated", "log10_prefactor_per_second_at_250_C": 12.3, "notes_on_the_results": {"doubts": ["By r²SCAN+rVV10 at 250 °C its product mostly falls back, so its rate rests on the assumed further step, and would be higher if that is quicker, as when its parts move apart on the metal or one of them desorbs."]}}}, "Si₃N₄": {"doubts": ["Some of these results are doubtful; see the notes after them."], "whole_molecule": {"held_by": "1 bond between its Hf and the face's N and 3 hydrogen bonds between its I and the face's H", "shortest_distances_Å": {"its Hf to the face's N": 1.97, "its I to the face's H": 2.56}, "its_most_stretched_bond": "Hf–I, by 9%", "bader_charge_of_the_bound_molecule_e": -0.25, "binding_energy_eV": {"r²SCAN+rVV10": -2.29, "rev-vdW-DF2": -2.05, "optB88-vdW": -2.28, "HSE06-D3(BJ)": -2.91, "ωB97M-V": -2.55, "spread": "0.86 eV (38%)"}, "vibrations": "calculated", "desorption": {"log10_prefactor_per_second_at_250_C": 18.4, "log10_rate_constant_per_second": {"rev-vdW-DF2": [-4.4, 0.0, 2.9], "optB88-vdW": [-7.1, -2.2, 1.1], "HSE06-D3(BJ)": [-14.6, -8.3, -4.0], "ωB97M-V": [-10.3, -4.8, -1.1]}}}, "fastest_reaction_by_r²SCAN+rVV10_at_250_C": {"equation": "N–H* + HfI₄ → N–HfI₃* + HI", "sort": "exchange of its I with the face's N–H", "lengths_at_its_top_Å": {"N–H, parting": 1.02, "Hf–I, parting": 3.71, "Hf–N, forming": 2.33}, "reaction_energy_with_the_by_product_in_the_gas_eV": {"r²SCAN+rVV10": -1.03, "rev-vdW-DF2": -0.84, "optB88-vdW": -0.98, "HSE06-D3(BJ)": -1.37, "ωB97M-V": -1.33, "spread": "0.53 eV (51%)"}, "desorption_barrier_of_the_by_product_eV": {"r²SCAN+rVV10": 1.01, "rev-vdW-DF2": 0.91, "optB88-vdW": 0.98, "HSE06-D3(BJ)": 1.17, "ωB97M-V": 0.97, "spread": "0.26 eV (26%)"}, "vibrations": "calculated", "log10_prefactor_per_second_at_250_C": 11.8, "notes_on_the_results": {"doubts": ["Bonds other than its own changed too, and the energies include that.", "At its path's end the HI has given its proton to another atom, so its desorption energy includes its forming again."]}}, "other_reactions": [{"equation": "HfI₄ → HfI₃* + I*", "doubts": ["Some of these results are doubtful; see the notes after them."], "r²SCAN+rVV10": {"reaction_energy_eV": -2.17}, "notes_on_the_results": {"doubts": ["Its saddle is very loose, or another motion's."]}}], "notes_on_the_results": {"doubts": ["One of the face's protons moved to, or well towards, another atom under the bound molecule. The binding includes that, and no barrier to it was searched for."]}}}, "inhibitor_on_the_clean_surfaces": {"W(110)": {"cell": "1.13 nm², 64 atoms before the gas, 3×3 k-points and 540 eV", "doubts": ["Some of these results are doubtful; see the notes after them."], "whole_molecule": {"held_by": "2 bonds between its Si and the face's W and 4 bonds between its O and the face's W", "shortest_distances_Å": {"its Si to the face's W": 2.61, "its O to the face's W": 2.15}, "its_most_stretched_bond": "Si–O, by 26%", "bader_charge_of_the_bound_molecule_e": -0.95, "binding_energy_eV": {"r²SCAN+rVV10": -2.41, "rev-vdW-DF2": -2.03, "optB88-vdW": -2.0, "spread": "0.41 eV (17%)"}, "vibrations": "calculated", "desorption": {"log10_prefactor_per_second_at_250_C": 21.8, "log10_rate_constant_per_second": {"r²SCAN+rVV10": [-6.4, -1.0, 2.6], "rev-vdW-DF2": [-1.8, 2.7, 5.8], "optB88-vdW": [-1.5, 3.0, 6.0], "spread": [4.9, 4.0, 3.4]}}}, "fastest_reaction_by_r²SCAN+rVV10_at_250_C": {"equation": "Si(nPr)(OMe)₃ → C₆H₁₅O₃Si* + H*, by C–H scission", "doubts": ["Some of these results are doubtful; see the notes after them."], "sort": "scission of one of its C–H bonds", "lengths_at_its_top_Å": {"C–H, parting": 1.46}, "bader_charge_of_the_gas's_atoms_at_its_end_e": -1.93, "reaction_energy_eV": {"r²SCAN+rVV10": -3.48, "rev-vdW-DF2": -2.91, "optB88-vdW": -2.77, "spread": "0.71 eV (20%)"}, "vibrations": "calculated and estimated", "log10_prefactor_per_second_at_250_C": 13.6, "notes_on_the_results": {"doubts": ["In its product's settled form a further bond (Si–O) is 53% longer than in the gas, and so has all but parted.", "Its reaction energy is that of a lower form of the product, to which no way was calculated."]}}, "other_reactions": [{"equation": "Si(nPr)(OMe)₃ → Si(nPr)(OMe)₂* + OMe*", "doubts": ["Some of these results are doubtful; see the notes after them."], "r²SCAN+rVV10": {"reaction_energy_eV": -3.14}, "notes_on_the_results": {"doubts": ["Its reaction energy is that of a lower form of the product, to which no way was calculated."]}}], "notes_on_the_results": {"doubts": ["The bound molecule has a bond far longer than in the gas (Si–O, by 26%), so it's only loosely called whole."]}}, "Si₃N₄": {"whole_molecule": {"held_by": "3 hydrogen bonds between its O and the face's H", "shortest_distances_Å": {"its O to the face's H": 2.13}, "bader_charge_of_the_bound_molecule_e": -0.01, "binding_energy_eV": {"r²SCAN+rVV10": -0.92, "rev-vdW-DF2": -0.81, "optB88-vdW": -1.1, "HSE06-D3(BJ)": -0.98, "ωB97M-V": -1.02, "spread": "0.29 eV (32%)"}, "vibrations": "calculated", "desorption": {"log10_prefactor_per_second_at_250_C": 19.6, "log10_rate_constant_per_second": {"r²SCAN+rVV10": [10.0, 11.8, 13.1], "rev-vdW-DF2": [11.3, 12.9, "at once"], "optB88-vdW": [7.8, 10.1, 11.6], "HSE06-D3(BJ)": [9.3, 11.3, 12.6], "ωB97M-V": [8.8, 10.9, 12.3], "spread": [3.5, 2.8, null]}}}, "fastest_reaction_by_r²SCAN+rVV10_at_250_C": {"equation": "N–H* + Si(nPr)(OMe)₃ → N–Si(nPr)(OMe)₂* + MeOH", "sort": "exchange of its OMe with the face's N–H", "lengths_at_its_top_Å": {"N–H, parting": 1.06, "Si–O, parting": 2.54, "H–O, forming": 1.56, "Si–N, forming": 1.83}, "reaction_energy_with_the_by_product_in_the_gas_eV": {"r²SCAN+rVV10": -0.14, "rev-vdW-DF2": -0.08, "optB88-vdW": -0.25, "HSE06-D3(BJ)": -0.33, "ωB97M-V": -0.2, "spread": "0.25 eV (179%)"}, "desorption_barrier_of_the_by_product_eV": {"r²SCAN+rVV10": 0.53, "rev-vdW-DF2": 0.48, "optB88-vdW": 0.59, "HSE06-D3(BJ)": 0.5, "ωB97M-V": 0.55, "spread": "0.11 eV (21%)"}, "vibrations": "calculated", "log10_prefactor_per_second_at_250_C": 10.9}}}, "inhibitor_layers": {"W(110)": {"form": "a layer of SiC₅H₁₃O₂ and CH₂O from Si(nPr)(OMe)₃, held by Si–W and O–W bonds (Si(nPr)(OMe)₃ → SiC₅H₁₃O₂* + CH₂O* + ½ H₂)", "doubts": ["Some of these results are doubtful; see the notes after them."], "molecules_in_the_cell": 3, "molecules_per_nm2": 2.0, "height_Å": 6.3, "bonds_to_the_face_of_its_largest_fragment": {"Si–W": {"for_each_molecule": 1.0, "mean_Å": 2.51}, "O–W": {"for_each_molecule": 2.0, "mean_Å": 2.21}}, "share_of_the_face_hidden_from_above": 0.98, "widest_opening_from_above_Å": 0.8, "widest_opening_with_one_missing_Å": 5.0, "energy_of_adding_the_first_eV": {"r²SCAN+rVV10": -2.94, "rev-vdW-DF2": -2.58, "optB88-vdW": -2.53, "spread": "0.41 eV (14%)"}, "loss_by_heat": {"equation": "C₅H₁₃O₂Si* → C₃H₇* + C₂H₆O₂Si*", "doubts": ["Some of these results are doubtful; see the notes after them."], "reaction_energy_eV": {"r²SCAN+rVV10": 1.3, "rev-vdW-DF2": 1.28, "optB88-vdW": 1.33, "spread": "0.05 eV (4%)"}, "vibrations": "estimated", "notes_on_the_results": {"doubts": ["By r²SCAN+rVV10 at 250 °C its product mostly falls back, so its rate of crossing is an upper limit on its decomposing by this path.", "A stretch of its way has no located saddle, and a higher one may lie there.", "Its top has no imaginary vibration among the atoms that were moved, so it's very flat, or needs more of the face to move.", "In C₅H₁₃O₂Si* → C₃H₇* + C₂H₆O₂Si* nothing was followed to the gas. Its products lie where the path ended, which may be far above their lowest places. So the molecule may decompose nearly as fast as it crosses that top.", "Its molecules also rest on the face by a fully bonded N, O or S. Scissions at that atom weren't searched, so the layer may go far sooner than this."]}}, "notes_on_the_results": {"doubts": ["The program warned of the cell with 4 molecules (density in vacuum)."]}}, "Si₃N₄": {"no_layer": "No layer was built, since by r²SCAN+rVV10 the whole molecule leaves within a second even at 100 °C, and no reaction that was found would leave a lasting product within an hour at 1 kPa and up to 400 °C."}}, "precursor_on_a_full_layer": {"W(110)": {"note": "These take the layer as given, though r²SCAN+rVV10 doesn't show it to stay at 350 °C.", "whole_molecule": {"held_by": "no bond or hydrogen bond, going by distances", "shortest_distances_Å": {"its I to an inhibitor's H": 3.06}, "height_of_its_Hf_above_the_undisturbed_layer's_highest_heavy_atom_Å": 1.1, "bader_charge_of_the_bound_molecule_e": -0.11, "binding_energy_eV": {"r²SCAN+rVV10": -0.72, "rev-vdW-DF2": -0.66, "optB88-vdW": -0.92, "spread": "0.26 eV (36%)"}, "vibrations": "estimated", "desorption": {"log10_prefactor_per_second_at_250_C": 17.8, "log10_rate_constant_per_second": {"r²SCAN+rVV10": [10.5, 11.9, 12.8], "rev-vdW-DF2": [11.3, 12.5, "at once"], "optB88-vdW": [8.2, 10.0, 11.3], "spread": [3.1, 2.5, null]}}}}}, "precursor_on_a_layer_with_one_molecule_missing": {"W(110)": {"note": "These take the layer as given, though r²SCAN+rVV10 doesn't show it to stay at 350 °C.", "not_searched": ["No further reaction was searched, since in the learned potential the precursor reacts freely with the face itself."], "whole_molecule": {"held_by": "bonding of its Hf to the face's W and bonding of its I to the face's W", "shortest_distances_Å": {"its I to the face's W": 2.85, "its Hf to the face's W": 2.79}, "height_of_its_Hf_above_the_undisturbed_layer's_highest_heavy_atom_Å": -2.9, "bader_charge_of_the_bound_molecule_e": -0.5, "binding_energy_eV": {"r²SCAN+rVV10": -4.64, "rev-vdW-DF2": -4.09, "optB88-vdW": -3.97, "spread": "0.67 eV (14%)"}, "vibrations": "estimated", "desorption": {"log10_prefactor_per_second_at_250_C": 18.8, "log10_rate_constant_per_second": {"r²SCAN+rVV10": [-35.6, -25.2, -18.2], "rev-vdW-DF2": [-29.1, -20.0, -13.7], "optB88-vdW": [-27.7, -18.8, -12.7], "spread": [7.9, 6.4, 5.5]}}}, "fastest_reaction_by_r²SCAN+rVV10_at_250_C": {"equation": "HfI₄ → HfI₃* + I*", "doubts": ["Some of these results are doubtful; see the notes after them."], "sort": "scission of its Hf–I bond", "lengths_at_its_top_Å": {"Hf–I, parting": 4.39}, "reaction_energy_eV": {"r²SCAN+rVV10": -4.29, "rev-vdW-DF2": -3.79, "optB88-vdW": -3.69, "spread": "0.60 eV (14%)"}, "vibrations": "from the clean face and estimated", "log10_prefactor_per_second_at_250_C": 13.1, "notes_on_the_results": {"doubts": ["By r²SCAN+rVV10 at 250 °C its product mostly falls back, so its rate rests on the assumed further step, and would be higher if that is quicker, as when its parts move apart on the metal or one of them desorbs.", "The search met a form of the layer that lies 0.20 eV below the one that it was given, and its energies count from that."]}}, "other_reactions": [{"equation": "HfI₄ → its products* (Hf–I parted)", "doubts": ["Some of these results are doubtful; see the notes after them."], "r²SCAN+rVV10": {"reaction_energy_eV": -3.04}, "notes_on_the_results": {"doubts": ["No barrier was found.", "At 250 °C its product mostly falls back.", "That nothing hinders its way from the gas is the learned potential's finding alone.", "The search met a form of the layer that lies 0.20 eV below the one that it was given, and its energies count from that."]}}], "notes_on_the_results": {"doubts": ["The search met a form of the layer that lies 0.20 eV below the one that it was given, and its energies count from that."]}}}, "comparison": {"about": "These are calculated steps on ideal slabs, and no forecast of whether or where a film grows, even where the methods agree. A rule that we built on such steps called 22 of 50 published cases of selective deposition rightly (44%), where always saying “no selectivity” gets 25. What follows comes from the same states as the rates above. The precursor's uptake is how often an empty site gains it for at least a second. Where the bound molecule stays that long, every collision is assumed to count, less any that a calculated saddle before that state turns back. Otherwise it's the collisions times the chance of its likeliest reaction that leaves its central atom there. It has a range where a product can fall back or carry that atom off, or where the whole molecule, if it ignored its neighbours, would fill most sites but leaves within a second, as the further step that uses that state up takes a second or no time. Where r²SCAN+rVV10 has a by-product leave within that second, its calculated exit is the further step, and gives no range. By our own criterion the inhibitor stays where a lone molecule takes the layer's form within 100 s at 100 Pa, and then can't return to the gas within a second. A form that loses an H to a metal, or an acidic one to a bare metallic nitride's N or a metal's adsorbed O (whose hop to the metal is assumed), stays instead unless it's over 0.2 eV uphill in free energy, with that H adsorbed or gone as H₂ at 0.1 Pa, and always where we lack the H's energy. The layer is then taken to be complete, unless heat removes one of its molecules, or takes one over the top of a scission on a metal (other than a β hydrogen's), within a second, which may only thin it, and the precursor then has no rate. Nor has it where a form that wouldn't last crosses such a top, or loses one of two fragments other than H, sooner than it returns to the gas. Otherwise, where no form stays the surface is taken to be clean, though a few molecules may still break there, and where only another form does, whose layer wasn't calculated, the precursor has no rate. A layer is full by our own cut-off on what a further molecule gains, and a missing molecule's site is as it was before the inhibitor came. Further bonds, cross-links and reactions of a molecule's leftover ligands are left out, and only a few sorts of loss were searched. A form that has given off a by-product is assumed not to return, though on a hydroxylated oxide it might, by taking a neighbouring OH's proton.", "the_inhibitor's_fate": {"W(110)": {"note": "These leave out a possible way of decomposing, which wasn't searched.", "r²SCAN+rVV10": ["stays unless it decomposes", "stays unless it decomposes", "may decompose"], "rev-vdW-DF2": ["stays unless it decomposes", "stays unless it decomposes", "may decompose"], "optB88-vdW": ["stays unless it decomposes", "stays unless it decomposes", "may decompose"]}, "Si₃N₄": {"r²SCAN+rVV10": ["reacts too slowly to stay", "reacts too slowly to stay", "reacts too slowly to stay"], "rev-vdW-DF2": ["reacts too slowly to stay", "reacts too slowly to stay", "reacts too slowly to stay"], "optB88-vdW": ["reacts too slowly to stay", "reacts too slowly to stay", "reacts too slowly to stay"], "HSE06-D3(BJ)": ["reacts too slowly to stay", "reacts too slowly to stay", "reacts too slowly to stay"], "ωB97M-V": ["reacts too slowly to stay", "reacts too slowly to stay", "reacts too slowly to stay"]}}, "log10_of_the_precursor's_uptake_on_W(110)_over_that_on_Si₃N₄": {"without the inhibitor": {"r²SCAN+rVV10": [0.0, 0.0, 0.0], "rev-vdW-DF2": [0.0, 0.0, 0.0], "optB88-vdW": [0.0, 0.0, 0.0], "spread": [0.0, 0.0, 0.0]}}, "at_250_C": {"the inhibitor": "By r²SCAN+rVV10, on W(110) the inhibitor stays unless it decomposes, and on Si₃N₄ it reacts too slowly to stay. On W(110) heat breaks up a better-held molecule of the layer in very roughly 10^2 s (C₅H₁₃O₂Si* → C₃H₇* + C₂H₆O₂Si*, +1.3 eV), though its fragments lie so high, where its path ended, that they would nearly always rejoin. What that leaves can differ from the calculated gap. On W(110) the layer may decompose far sooner than calculated, by a scission that wasn't searched. On W(110) each of its molecules keeps a reactive group on its Si, whose further reactions are left out. On W(110) no rate is given for the layer's loss by H₂O.", "without the inhibitor": "By r²SCAN+rVV10, on W(110) the precursor binds by 5.5 eV and stays, and is assumed to be taken up at every collision, which is an upper limit, as any barrier on its way in is left out. On Si₃N₄ the precursor binds by 2.3 eV and stays, and is assumed to be taken up at every collision, which is an upper limit, as any barrier on its way in is left out. Its calculated uptake is within tenfold on the two by all 3 methods. It's over 1 s⁻¹ on both by all 3 methods."}}, "run_times": {"about": "Measured hours of all the calculations that this pair draws on, most of which other records share. A card is a GPU.", "programs": ["dft", "dft", "PET-MAD-S 1.6.0", "dft-python", "simple-dftd3 1.7"], "r²SCAN+rVV10": {"core_hours": 1613.4}, "rev-vdW-DF2": {"core_hours": 156.8}, "optB88-vdW": {"core_hours": 169.0}, "HSE06-D3(BJ)": {"core_hours": 0.07, "card_hours": 0.08}, "ωB97M-V": {"core_hours": 0.2, "card_hours": 0.14}, "searches, and other runs": {"core_hours": 527.88, "card_hours": 0.15}}}